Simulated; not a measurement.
{"formula": "HgSe", "space_group": "F-43m", "property": "the elastic constants, and the bulk, shear and Young's moduli", "method": {"name": "small strains, starting from the crystal as relaxed in r²SCAN", "program": "our DFT code", "run_in": "r²SCAN", "as_run": ["Our DFT code strained the relaxed crystal, in r²SCAN."], "in_general": "The cell is strained slightly along each independent direction, its atoms are relaxed, and the elastic constants are read from the stresses, in the ground state's own method and magnetic order. The moduli are Hill's means for a dense polycrystal at 0 K. They say how a perfect crystal gives at first, and nothing of when it yields or breaks. Our DFT code, VASP or ABINIT gives the forces and stresses, and our own scripts fit the constants to them. Outside our DFT code they also relax the atoms, and they correct VASP's stress for its cutoff."}, "notes": ["Our DFT code strained the relaxed crystal, in r²SCAN."], "values": {"bulk_modulus_in_GPa": 50, "shear_modulus_in_GPa": 14, "Young's_modulus_in_GPa": 37}, "structure": {"cell": {"a": 6.183}, "sites": [["Hg", "4a", 0, 0, 0], ["Se", "4c", 0.25, 0.25, 0.25]], "relaxed_in": "r²SCAN", "starting_structure": "a measured one from the Crystallography Open Database"}, "notes_on_the_results": {"notes": ["Elastic constants in GPa (atoms relaxed under strains of about 2%): C₁₁ = 59.4, C₁₂ = 45.3, C₄₄ = 21.1.", "A polycrystal, by Hill's mean: bulk modulus 50.0 GPa, shear modulus 13.6 GPa, Young's modulus 37.5 GPa, Poisson's ratio 0.38."]}, "run_times": {"this_calculation": ["Our DFT code, r²SCAN relaxation in a fixed cell for the elastic constants, 2 runs (2 atoms, 19×19×19 k-mesh, 3 steps): 39 to 54 s each on 16 vCPUs (Intel Xeon)."]}}